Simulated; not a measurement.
{"formula": "ZnS", "space_group": "F-43m", "property": "a dopant's or impurity's charge states, levels and formation energy", "of": {"defect": "P on S's site"}, "series": ["Guests on S's site in ZnS (F-43m)", "P on S's site in different crystals"], "results": {"r²SCAN": {"method": {"name": "r²SCAN supercell at one k-point, searched from several starting structures in PBEsol, with more supplied afterwards, corrected for its size, and set against HSE06's band edges, with the energies of the states that are stable or nearly so from a larger supercell of 128 atoms", "program": "VASP 6.6.1 for the supercells and the alignment of the band edges, and our DFT code for the host's permittivities, gap in HSE06 and competing phases, with our own scripts for the search, the relaxations and the size correction", "known_error": "As it's run here, 23 levels of single acceptors were 0.20 eV from measured ones on average, or 48% of their mean depth, and mostly too deep. It gave no value for 1 more, which may be the harder ones. The tests of the method as it's run here weren't blind: the calculation, and our rules for which values count, were refined after results on those cases had been seen, though nothing was fitted to them. With earlier builds and no larger supercell, a blind test missed our pass mark on 15 acceptors, whose depths were 0.20 eV from measured ones on average (75% of the mean depth), and mostly too large. Localised holes have come out as much as 0.8 eV too deep, which for Zn in Ga₂O₃ was 108% of the measured depth. Formation energies were checked only for 8 interstitial 3d metals in Si, and were 0.43 eV (16%) from measured ones on average, and mostly too low.", "formation_energies": "They are VASP's, all raised by 0.03 eV, which is our DFT code's difference from it on single points at a charge of −1, each with its own elements. That is because VASP's PAW files here are lighter."}, "values": {"host_band_gap_in_HSE06_eV": 3.38, "stable_charges": [0, -1], "further_charges_may_be_stable": true, "transition_levels": [{"charges": "0/-1", "rests_on": "the carrier's orbital in the distorted cell without it, which avoids self-interaction", "above_valence_band_eV": 1.01, "below_conduction_band_eV": 2.36, "kind": "hole localised at the defect"}], "formation_energy_with_fermi_level_at_valence_band_top_eV": {"0": 1.29, "-1": 2.3}, "formation_energy_with_fermi_level_in_mid_gap_eV": 0.62, "growth_for_these_energies": {"favours_the_defect": "most", "chemical_potentials_from_elements_at_0_K_eV": {"P": -0.4, "S": -1.77}, "in_equilibrium_with": ["solid Zn₃P₂ from the Materials Project", "solid ZnP₂ from the Materials Project"]}, "unpaired_electrons": {"0": 1, "-1": 0}}, "bader_charges": {"method": "Bader's partition of r²SCAN's density in our DFT code, on VASP's structures and spins, in units of e. They are usually much smaller than formal charges.", "by_the_cell's_charge": {"+1": {"guest": -0.62, "atom_that_it_replaces": -0.97, "nearest_neighbours": [{"element": "Zn", "count": 4, "mean_charge": 0.89, "in_the_perfect_crystal": 0.97}]}, "−1": {"guest": -0.94, "atom_that_it_replaces": -0.97, "nearest_neighbours": [{"element": "Zn", "count": 4, "mean_charge": 0.84, "in_the_perfect_crystal": 0.97}]}}}, "second_code": {"method": "Our DFT code repeated the stable states in r²SCAN as single points on VASP's structures and spins, with its own PAW files and its own energies of the elements. It then searched each for a lower electronic state, with the spin free and the atoms held. The structures, the band edges, any change in a larger supercell and any hydrogen-like estimate are taken from the first calculation, so those aren't checked. For a localised carrier only the closed shell at its structure was repeated, since its energy is taken from that.", "levels_above_valence_band": {"(0/−1)": {"VASP_eV": 1.01, "dft_eV": 1.0, "difference_as_percent_of_the_gap": -0.3}}, "formation_energy_from_the_elements_in_mid_gap": {"VASP_eV": 1.96, "dft_eV": 1.99, "difference_as_percent": 1.5}, "search_by_charge": {"+1": "It found no state more than 0.05 eV lower.", "−1": "It found no state more than 0.05 eV lower."}}}, "HSE06": {"method": {"name": "HSE06 supercell at one k-point, with the atoms relaxed from where r²SCAN left them after a search in PBEsol, and from the structures that were supplied afterwards, and corrected for its size, with r²SCAN's changes of energy in a larger supercell of 128 atoms", "program": "Our DFT code, after the semilocal runs in VASP 6.6.1, with our own scripts for the search, the relaxations and the size correction", "known_error": "As it's run here, 22 levels of single acceptors were 0.12 eV from measured ones on average, or 29% of their mean depth. It gave no value for 2 more, which may be the harder ones. The tests of the method as it's run here weren't blind: the calculation, and our rules for which values count, were refined after results on those cases had been seen, though nothing was fitted to them. It usually binds a localised hole less deeply than the study in r²SCAN does."}, "values": {"host_band_gap_eV": 3.38, "stable_charges": [3, 1, 0, -1], "further_charges_may_be_stable": true, "transition_levels": [{"charges": "+3/+1", "above_valence_band_eV": 0.03, "below_conduction_band_eV": 3.35}, {"charges": "+1/0", "above_valence_band_eV": 0.52, "below_conduction_band_eV": 2.86}, {"charges": "0/-1", "above_valence_band_eV": 0.86, "below_conduction_band_eV": 2.51}], "capture_of_a_carrier": {"charge_before": 0, "captures": "electron", "zero_phonon_line_eV": 2.51, "relaxation_energy_eV": 0.49, "mean_phonon_energy_meV": 32, "huang_rhys_factor": 15.4, "classical_barrier_to_nonradiative_capture_eV": 2.1, "emission_peak_if_radiative_eV": 2.03, "emission_width_at_300_K_eV": 0.4}}}, "DD-RSH-CAM": {"method": {"name": "DD-RSH-CAM supercell at one k-point, with the atoms relaxed from where r²SCAN left them after a search in PBEsol, and from the structures that were supplied afterwards, and corrected for its size, with r²SCAN's changes of energy in a larger supercell of 128 atoms", "program": "Our DFT code, after the semilocal runs in VASP 6.6.1, with our own scripts for the search, the relaxations and the size correction", "known_error": "As it's run here, 20 levels of single acceptors were 0.53 eV from measured ones on average, or 122% of their mean depth, and mostly too deep. We count that as a miss. It gave no value for 4 more, which may be the harder ones. The tests of the method as it's run here weren't blind: the calculation, and our rules for which values count, were refined after results on those cases had been seen, though nothing was fitted to them. Localised holes have come out over 1 eV too deep, which for Li in MgO is over 150% of the measured depth."}, "values": {"host_band_gap_eV": 4.09, "stable_charges": [3, 1, 0, -1], "transition_levels": [{"charges": "+3/+1", "above_valence_band_eV": 0.41, "below_conduction_band_eV": 3.68}, {"charges": "+1/0", "above_valence_band_eV": 1.01, "below_conduction_band_eV": 3.08}, {"charges": "0/-1", "above_valence_band_eV": 1.31, "below_conduction_band_eV": 2.78}], "capture_of_a_carrier": {"charge_before": 0, "captures": "electron", "zero_phonon_line_eV": 2.78, "relaxation_energy_eV": 0.55, "mean_phonon_energy_meV": 32, "huang_rhys_factor": 17.4, "classical_barrier_to_nonradiative_capture_eV": 2.24, "emission_peak_if_radiative_eV": 2.23, "emission_width_at_300_K_eV": 0.42}}}}, "agreement": "The functionals r²SCAN, HSE06 and DD-RSH-CAM agree that this defect can turn negative (an acceptor level), but not on whether it can also turn positive (a donor level): in r²SCAN it is stable at a charge of 0 and −1; in HSE06 and DD-RSH-CAM at +3, +1, 0 and −1. A level counts here however deep it is, and needn't dope the crystal. In r²SCAN a state at a disputed charge isn't counted, so that difference may not be real. Further charges may be stable in r²SCAN and HSE06. Of the levels that can be compared, (+1/0) differs most: HSE06 and DD-RSH-CAM put it 15% and 25% of the way up their gaps, and differ by 10% of the gap. These results aren't independent: they share the structures that were supplied, the hybrids otherwise start from r²SCAN's structures and spins, or from each other's, and try no other charge, and r²SCAN takes HSE06's band edges. At a charge of +1 their spins differ, with a net moment of 2 μB in r²SCAN, 0 μB in HSE06 and 0 μB in DD-RSH-CAM.", "formation_energy_from_the_elements_in_mid_gap": {"about": "The guest comes from its element at 0 K, and any atom that it replaces returns to its own, so no compound limits their chemical potentials. The Fermi level is in the middle of HSE06's gap, and each method has its own lowest charge there. The elements have r²SCAN's structures and magnetic orders in each method, but for weak moments and moves worth under 0.05 eV, and any change that r²SCAN found in a larger supercell is added in each. Unless it's noted otherwise, the r²SCAN and rev-vdW-DF2 values are VASP's, shifted by our DFT code's difference from it on single points in r²SCAN. The HSE06 value comes from the same code and supercells as its levels, with no dispersion forces. The rev-vdW-DF2 value comes from single points in VASP on r²SCAN's structures and spins, at each charge within 0.5 eV of the lowest in r²SCAN. HSE06's and rev-vdW-DF2's formation energies haven't been checked against measurements.", "r²SCAN": {"program": "VASP, shifted towards our DFT code", "charge": -1, "energy_eV": 1.99}, "HSE06": {"program": "our DFT code", "charge": -1, "energy_eV": 2.1, "by_charge_with_fermi_level_at_valence_band_top_eV": {"+3": 2.35, "+1": 2.4, "0": 2.93, "−1": 3.79}}, "rev-vdW-DF2": {"program": "VASP, shifted towards our DFT code", "charge": -1, "energy_eV": 1.89}, "agreement": {"on_the_sign": "they agree", "spread_eV": 0.21, "spread_as_percent_of_the_mean_size": 11}}, "explaining_quantities": {"about": "These are for the first supercell, and the charges that came out stable, except those whose energy is only an estimate. Each functional relaxes from the last one's structure, and stops once it's predicted to gain under 8 meV more (16 in r²SCAN, after its first step), so distances may be a few hundredths of an Å off its own minimum, or still the last one's. One k-point can split bonds that should be equal, by as much as 6% for a soft centre in a narrow gap, and so a splitting of that size doesn't show a real distortion. A guest's move off its site may be false too. Orbitals are Kohn–Sham ones at the supercell's one k-point, which misses the band edges, and count from that functional's own valence-band top with no correction for the cell's charge, so they aren't transition levels. The nearest atoms needn't all be bonded.", "host_band_edges_on_r²SCAN's_structure_with_the_mean_potentials_aligned": {"r²SCAN": {"valence_band_top_eV": 0.0, "conduction_band_bottom_eV": 2.7}, "HSE06": {"valence_band_top_eV": -0.45, "conduction_band_bottom_eV": 2.92}}, "host_static_permittivity_in_r²SCAN_principal_values": [8.5, 8.5, 8.5], "r²SCAN": {"moments_and_shares": "within VASP's atomic spheres", "nearest_atoms_of_the_replaced_atom_Å": {"Zn": [2.33, 2.33, 2.34, 2.34]}, "by_charge": {"+1": {"is_settled": false, "no_atom_moved_in_this_functional": true, "nearest_atoms_Å": {"Zn": [2.31, 2.34, 2.39, 2.39]}, "guest_off_its_site_Å": 0.03, "largest_move_of_a_host_atom_Å": 0.07, "the_cell's_moment_μB": 2, "moment_on_the_guest_μB": 0.37, "highest_filled_orbital": {"eV": -0.05, "percent_on_the_guest": 5}, "lowest_empty_orbital": {"eV": 0.12, "percent_on_the_guest": 27}}, "0": {"nearest_atoms_Å": {"Zn": [2.29, 2.29, 2.37, 2.38]}, "guest_off_its_site_Å": 0.04, "largest_move_of_a_host_atom_Å": 0.09, "percent_of_the_trapped_carrier_on_the_guest": 32}, "-1": {"no_atom_moved_in_this_functional": true, "nearest_atoms_Å": {"Zn": [2.26, 2.26, 2.26, 2.26]}, "guest_off_its_site_Å": 0.01, "largest_move_of_a_host_atom_Å": 0.08, "the_cell's_moment_μB": 0, "highest_filled_orbital": {"eV": 0.46, "percent_on_the_guest": 23}, "lowest_empty_orbital": {"eV": 3.7, "percent_on_the_guest": 1}}}}, "HSE06": {"moments_and_shares": "Hirshfeld's and Voronoi's, in our DFT code", "nearest_atoms_of_the_replaced_atom_Å": {"Zn": [2.33, 2.33, 2.34, 2.34]}, "by_charge": {"+3": {"nearest_atoms_Å": {"S": [2.14, 2.17], "Zn": [2.31, 2.47]}, "guest_off_its_site_Å": 1.59, "largest_move_of_a_host_atom_Å": 0.81, "the_cell's_moment_μB": 0, "highest_filled_orbital": {"eV": -0.01, "percent_on_the_guest": 23}, "lowest_empty_orbital": {"eV": 2.75, "percent_on_the_guest": 20}}, "+1": {"nearest_atoms_Å": {"S": [2.22], "Zn": [2.33, 2.34, 2.53, 2.56]}, "guest_off_its_site_Å": 0.59, "largest_move_of_a_host_atom_Å": 1.11, "the_cell's_moment_μB": 0, "highest_filled_orbital": {"eV": 0.03, "percent_on_the_guest": 24}, "lowest_empty_orbital": {"eV": 3.13, "percent_on_the_guest": 23}}, "0": {"nearest_atoms_Å": {"Zn": [2.3, 2.3, 2.4, 2.41]}, "guest_off_its_site_Å": 0.07, "largest_move_of_a_host_atom_Å": 0.11, "the_cell's_moment_μB": 1, "moment_on_the_guest_μB": 0.46, "highest_filled_orbital": {"eV": 0.05, "percent_on_the_guest": 31}, "lowest_empty_orbital": {"eV": 1.21, "percent_on_the_guest": 42}}, "-1": {"no_atom_moved_in_this_functional": true, "nearest_atoms_Å": {"Zn": [2.26, 2.26, 2.26, 2.26]}, "guest_off_its_site_Å": 0.01, "largest_move_of_a_host_atom_Å": 0.08, "the_cell's_moment_μB": 0, "highest_filled_orbital": {"eV": 0.49, "percent_on_the_guest": 31}, "lowest_empty_orbital": {"eV": 4.42, "percent_on_the_guest": 1}}}}, "DD-RSH-CAM": {"moments_and_shares": "Hirshfeld's and Voronoi's, in our DFT code", "nearest_atoms_of_the_replaced_atom_Å": {"Zn": [2.33, 2.33, 2.34, 2.34]}, "by_charge": {"+3": {"nearest_atoms_Å": {"S": [2.13, 2.17], "Zn": [2.34, 2.48]}, "guest_off_its_site_Å": 1.59, "largest_move_of_a_host_atom_Å": 0.77, "the_cell's_moment_μB": 0, "highest_filled_orbital": {"eV": 0.08, "percent_on_the_guest": 28}, "lowest_empty_orbital": {"eV": 3.37, "percent_on_the_guest": 20}}, "+1": {"nearest_atoms_Å": {"S": [2.2], "Zn": [2.35, 2.35, 2.53, 2.56]}, "guest_off_its_site_Å": 0.61, "largest_move_of_a_host_atom_Å": 1.1, "the_cell's_moment_μB": 0, "highest_filled_orbital": {"eV": 0.14, "percent_on_the_guest": 30}, "lowest_empty_orbital": {"eV": 3.85, "percent_on_the_guest": 22}}, "0": {"nearest_atoms_Å": {"Zn": [2.32, 2.31, 2.43, 2.43]}, "guest_off_its_site_Å": 0.08, "largest_move_of_a_host_atom_Å": 0.12, "the_cell's_moment_μB": 1, "moment_on_the_guest_μB": 0.51, "highest_filled_orbital": {"eV": 0.17, "percent_on_the_guest": 36}, "lowest_empty_orbital": {"eV": 1.95, "percent_on_the_guest": 46}}, "-1": {"nearest_atoms_Å": {"Zn": [2.28, 2.28, 2.28, 2.28]}, "guest_off_its_site_Å": 0.01, "largest_move_of_a_host_atom_Å": 0.06, "the_cell's_moment_μB": 0, "highest_filled_orbital": {"eV": 0.65, "percent_on_the_guest": 36}, "lowest_empty_orbital": {"eV": 5.18, "percent_on_the_guest": 1}}}}}, "structure": {"host": {"relaxed_in": "r²SCAN", "relaxed_by": "our DFT code", "cell": {"a": 5.39}, "sites": [["Zn", "4a", 0, 0, 0], ["S", "4c", 0.25, 0.25, 0.25]], "starting_structure": "a measured one from the Crystallography Open Database"}, "defect_in_r²SCAN": {"supercell_vectors_Å": [[-8.085, 0.0, 8.085], [0.0, 8.085, 8.085], [-8.085, 8.085, 0.0]], "the_16_nearest_atoms_from_the_guest_by_charge_Å": {"+1, not settled": [["Zn", 1.36, -1.27, 1.37], ["Zn", -1.39, -1.26, -1.39], ["Zn", -1.39, 1.39, 1.36], ["Zn", 1.36, 1.39, -1.39], ["S", 2.69, -2.67, 0.0], ["S", 0.0, -2.67, 2.69], ["S", -2.7, -2.66, -0.01], ["S", -0.01, -2.66, -2.7], ["S", 2.69, 2.71, 0.0], ["S", 0.0, 2.71, 2.69], ["S", -2.71, 0.0, 2.7], ["S", 2.7, 0.01, -2.71], ["S", -2.71, 2.71, -0.01], ["S", -0.01, 2.71, -2.71], ["S", 2.72, 0.03, 2.72], ["S", -2.73, 0.04, -2.73]], "0": [["Zn", 1.32, -1.3, 1.34], ["Zn", -1.33, -1.29, -1.33], ["Zn", 1.31, 1.47, -1.32], ["Zn", -1.32, 1.47, 1.32], ["S", 2.66, 0.06, -2.66], ["S", -2.66, 0.06, 2.66], ["S", 2.7, -2.67, 0.01], ["S", -2.71, -2.67, -0.01], ["S", -0.01, -2.67, -2.71], ["S", 0.0, -2.67, 2.71], ["S", 2.7, 0.02, 2.7], ["S", -2.7, 0.02, -2.7], ["S", -2.7, 2.75, -0.02], ["S", 2.7, 2.75, 0.02], ["S", 0.02, 2.76, 2.71], ["S", -0.02, 2.76, -2.71]], "-1": [["Zn", 1.3, -1.31, 1.3], ["Zn", 1.31, 1.3, -1.31], ["Zn", -1.3, -1.31, -1.3], ["Zn", -1.31, 1.3, 1.31], ["S", 0.01, 2.69, -2.7], ["S", -2.71, 2.69, 0.01], ["S", -2.7, -0.02, -2.7], ["S", 2.71, 2.69, -0.01], ["S", -0.01, 2.69, 2.71], ["S", 2.7, -0.02, 2.7], ["S", 2.71, -0.01, -2.7], ["S", -2.71, -0.01, 2.71], ["S", 0.0, -2.72, -2.7], ["S", 0.01, -2.71, 2.7], ["S", 2.7, -2.72, 0.01], ["S", -2.7, -2.72, 0.0]]}}}, "notes": {"on all the methods": ["Charges from +3 to −1 were calculated, in a supercell of 54 atoms whose images lie 11.4 Å apart. There, at one mean-value k-point, away from Γ, VASP relaxed 48 defect structures with PBEsol, and then, with r²SCAN, the best at each charge that the defect held. A relaxation stops, often at its first step in the second functional, once it is predicted to gain under 4 meV more in the first or 8 meV in the second (16 after its first step), and that gain is counted. One that runs out of steps may have up to 50 meV left. The size correction (after Kumagai and Oba) uses a static permittivity of 8.5. Of the structures in PBEsol, 24 began from random distortions, at charges of +2, +1, 0 and −1. Where PBEsol left other forms near the best there, the lowest few were relaxed in r²SCAN too. Last, six in PBEsol began from the best structure of a nearby charge. That stage found no clearly lower state that is counted. After all that, one more structure was supplied, since other runs of ours suggested a lower state or a further stable charge. At +3 there was one from a separate search of ours for the same defect, in r²SCAN and HSE06, whose moves of the atoms were copied from a wider supercell. That one was relaxed in r²SCAN in the first supercell and, if it was sound there, in the larger one, which decides. That lowered r²SCAN's own state by 0.39 eV at +3. No such find was supplied at other charges, whose changes in the larger supercell stay as they were.", "Only the nearest neighbours are listed, so longer bonds may be left out.", "Every value leaves out spin–orbit coupling, which in r²SCAN narrows the host's gap by 0.02 eV (1%).", "The host was relaxed with its symmetry kept. On a coarser k-mesh that both codes took, VASP's gap with the supercell's PAW files differs from our DFT code's in HSE06 by −0.023 eV (−0.7%), and in DD-RSH-CAM by −0.018 eV (−0.4%).", "DD-RSH-CAM's share of exact exchange comes from the electronic permittivity in r²SCAN, and wasn't made self-consistent. Fitted to the screening in the random-phase approximation on r²SCAN's bands, its inverse range is 1.30 Å⁻¹.", "The search can still miss a lower structure. In 91 settled defects of a random sample, twelve further random starting structures at each charge that they held lowered the least energy at some Fermi level by over 0.1 eV in 11, in r²SCAN's first supercell. The median of those falls was 0.4 eV (17% of the gap), and the largest 1.9 eV. Counting unstable charges too, 27 of 424 states fell by over 0.1 eV. This record's values include no such further random structures.", "To scale any error here, 0.1 eV is 3% of this crystal's gap in HSE06. The tests and other runs of ours that the methods' notes cite mostly used earlier builds of the programs."], "on r²SCAN": ["Aligned by the mean electrostatic potential, HSE06's valence-band top lies 0.45 eV below r²SCAN's, and its conduction-band bottom 0.22 eV above r²SCAN's, whose gap is 2.70 eV with the supercell's settings. Unless it is said below, a deep level stays put while those edges move, so its depth changes by that edge's shift.", "With r²SCAN, VASP also relaxed the states that are stable or nearly so in a larger supercell, of 128 atoms whose images lie 15.2 Å apart, and corrected them likewise. That changed their energies by −0.06 eV at +3, −0.01 eV at +2, +0.09 eV at 0, +0.10 eV at 0 with the hole trapped and −0.02 eV at −1. One more state was run in that cell, but at a charge of +1, a carrier that was held in the first cell didn't stay localised there by our test, which can be too strict, so its energy is less sure. The results include those changes, while the structures are the first cell's. Any other charge takes the change of the nearest one that was repeated without a trapped carrier. Counting from the valence-band top, the first cell alone gave (+1/0) unsettled at 0.28 eV; (0/−1) at 1.13 eV. A still larger cell might move (0/−1) by up to as much again, either way.", "At the level (0/−1) the hole is localised on a single P (one with 4 Zn neighbours). Its energy is taken from the orbital that it empties, in the distorted cell with that orbital filled, since r²SCAN would spread it out, and moves with the valence-band top from r²SCAN to HSE06.", "At a charge of −1, it has 4 Zn at 2.26 Å, where S had 4 Zn at 2.33 Å. At a charge of +1, with two unpaired electrons, it has 4 Zn at 2.31 to 2.39 Å, where S had 4 Zn at 2.33 Å. At a charge of 0 the defect has the localised hole. 32% of its orbital is on one P, with 21% in all on two Zn and 19% in all on two S nearby. The P's 4 bonds to Zn, of 2.26 Å, lengthen by between 0.03 and 0.12 Å.", "At a charge of +3 it or the atoms near it can rearrange, but the best such structure that was found misses being stable by 0.20 eV where it comes nearest: it has 2 S at 2.16 to 2.19 Å and 2 Zn at 2.29 to 2.45 Å, where S had 4 Zn at 2.33 Å (of which 2 Zn are now 3.22 to 4.36 Å away), and lies 1.6 Å off the site, and one S atom has moved 0.8 Å towards the defect's site.", "The following capture's numbers are only for information, and aren't settled, since the carrier is loosely trapped, and in an earlier test in GaN such a one's emission came out 0.8 eV too low, or 23% of its gap. At a charge of 0 the defect can capture an electron from the conduction-band bottom, which frees 2.36 eV. The atoms then move, by 1.9 amu^½ Å in mass-weighted distance, and give 0.38 eV to phonons, so the emission peaks at 1.98 eV. That relaxation includes its change of +0.02 eV from the first supercell to the larger one in r²SCAN, since that cell changed the two charges' energies unequally. Of the first supercell's 0.36 eV, 0.13 eV is the correction for the cell's size, mostly for the ions' polarisation beyond it. The motion and its forces are only those within the cell. By the forces that set off that motion, the phonons' mean energy is 32 meV, and so the Huang–Rhys factor is 12. That makes the band 0.26 eV wide at half its height in the cold, and 0.35 eV at 300 K. The two states' parabolas cross 2.6 eV up, which is the classical barrier to capture without light. Any error in HSE06's gap passes into these energies.", "The spin isn't settled, since in the first supercell, with no unpaired electrons the charge of +1 lies only about 0.15 eV higher than with two.", "The energy at a charge of +1 turns on whether one of its orbitals shifts with a band edge from r²SCAN to HSE06, so neither that nor its levels are settled. Whether a charge more positive than 0 is stable isn't known, since that turns on an energy that this method can't give.", "These numbers aren't settled, and are only for information. With the Fermi level at the valence-band top, the formation energy came out at 1.15 eV at a charge of +3, 1.05 eV at +2 and 0.95 eV at +1. Counted from the valence-band top, the runs put the level (+1/0) at 0.34 eV.", "With the Fermi level less than 1.07 eV below the conduction-band bottom its energy is below zero, so it would form until it had pushed the Fermi level back.", "In GaN, two holes that spread as far over their neighbours as this one still came out about 0.2 eV too deep, or 6% of its gap, in the larger supercell. HSE06 often makes so wide a gap too narrow, by a few tenths of an eV or, in the widest, by over 2 eV, so levels may lie further from one edge or both than is given, and one just inside the true gap may be missed. The edges' error also passes into the formation energies of charged states, and of those with a shallow or localised carrier.", "The chemical potentials rest on energies at 0 K in r²SCAN, by our DFT code, of the elements, the host and any competing phases, each relaxed within its symmetry and searched for lower magnetic states in small cells. Those phases were picked from lists of known and predicted crystals by earlier calculations and learned potentials' estimates, so one may have been missed. Unmeasured cells that seem to be only the host with a little of the guest weren't counted."], "on HSE06": ["Our DFT code then relaxed the perfect cell and eight of the defect's structures in HSE06, on the same lattice. The perfect cell's atoms hardly moved. The valence-band top is the perfect cell's highest level, moved by HSE06's step from its k-point to the true top, and the gap of 3.4 eV is HSE06's by our DFT code.", "At each structure's end our DFT code searched for a lower electronic state, with the net spin free. The atoms were held in that search, so it can miss a state that is lower only once they have moved. For the states that count it found none more than 0.03 eV lower.", "Last, this hybrid relaxed the defect straight from each supplied structure. At +3 that gave the state that counts, whose gain on relaxing is from there.", "With r²SCAN, VASP also relaxed the states that are stable or nearly so in a larger supercell, of 128 atoms whose images lie 15.2 Å apart, and corrected them likewise. That changed their energies by −0.06 eV at +3, −0.01 eV at +2, +0.10 eV at 0 and −0.02 eV at −1. One more state was run in that cell, but at a charge of +1, a carrier that was held in the first cell didn't stay localised there by our test, which can be too strict, so its energy is less sure. HSE06 wasn't run in that cell, and its energies at those charges are given the same changes. A still larger cell might move a level by up to as much again, either way. Any other charge takes the change of the nearest one that was repeated without a trapped carrier. Where its own hole is spread and not trapped, that state takes the change of the one without it.", "As the Fermi level rises through the gap, the defect's charge goes from +3 to +1, then 0, then −1. (+3/+1) lies 0.03 eV above the valence-band top and 3.35 eV below the conduction-band bottom. It takes more than one electron at once, but there the charge +2 lies 0.09 eV higher, so near that a negative U isn't shown. (+1/0) lies 0.52 eV above the valence-band top and 2.86 eV below the conduction-band bottom. (0/−1) lies 0.86 eV above the valence-band top and 2.51 eV below the conduction-band bottom.", "Counting from the valence-band top, the study from r²SCAN's energies, in the same gap, has (+1/0) unsettled at 0.34 eV; (0/−1) at 1.01 eV. That study's energy at a charge of 0 isn't plain r²SCAN's, whose self-interaction tends to spread a carrier. The trapped hole's energy is taken from its orbital, as calculated in the same structure without that carrier. Not all of that study's levels are settled.", "At a charge of −1, it has 4 Zn at 2.26 Å, where S had 4 Zn at 2.33 Å. At a charge of 0, with one unpaired electron and 46% of the atoms' spin on one P, it has 4 Zn at 2.30 to 2.41 Å, where S had 4 Zn at 2.33 Å. At a charge of +1, it has 1 S at 2.22 Å and 4 Zn at 2.33 to 2.56 Å, where S had 4 Zn at 2.33 Å, and lies 0.6 Å off the site, and one S atom has moved 1.1 Å towards the defect's site. At a charge of +3, it has 2 S at 2.14 to 2.17 Å and 2 Zn at 2.31 to 2.47 Å, where S had 4 Zn at 2.33 Å (of which 2 Zn are now 3.21 to 4.37 Å away), and lies 1.6 Å off the site, and one S atom has moved 0.8 Å towards the defect's site.", "The defect's own relaxation in HSE06 gained 0.22 eV at +3, 0.03 eV at +2, 0.01 eV at +1, 0.01 eV at 0 and 0.00 eV at −1. With self-interaction taken out, the study in r²SCAN traps a hole 1.01 eV from the valence-band top, at a charge of 0. Methods can differ by half an eV or more on such a carrier, even on one structure.", "At a charge of 0 the defect can capture an electron from the conduction-band bottom, which frees 2.51 eV. The atoms then move, by 2.3 amu^½ Å in mass-weighted distance, and give 0.49 eV to phonons, so the emission peaks at 2.03 eV. That relaxation includes its change of +0.02 eV from the first supercell to the larger one in r²SCAN, since that cell changed the two charges' energies unequally. Of the first supercell's 0.47 eV, 0.14 eV is the correction for the cell's size, mostly for the ions' polarisation beyond it. The motion and its forces are only those within the cell. By the forces that set off that motion, the phonons' mean energy is 32 meV, and so the Huang–Rhys factor is 15. That makes the band 0.29 eV wide at half its height in the cold, and 0.40 eV at 300 K. The two states' parabolas cross 2.1 eV up, which is the classical barrier to capture without light. Any error in HSE06's gap passes into these energies. Stiff modes rule the phonons' mean energy, so the Huang–Rhys factor is a lower bound. This hybrid's light, as it's calculated here, wasn't checked against measurement.", "That near the valence-band top, and at so high a charge, (+3/+1) may not lie in the gap at all, given the error of the correction for the cell's size.", "HSE06 often makes so wide a gap too narrow, by a few tenths of an eV or, in the widest, by over 2 eV, so levels may lie further from one edge or both than is given, and one just inside the true gap may be missed."], "on DD-RSH-CAM": ["Our DFT code then relaxed the perfect cell and eight of the defect's structures in DD-RSH-CAM, on the same lattice. The perfect cell's atoms hardly moved. The valence-band top is the perfect cell's highest level, moved by DD-RSH-CAM's step from its k-point to the true top, and the gap of 4.1 eV is DD-RSH-CAM's by our DFT code. DD-RSH-CAM's share of exact exchange falls from 100% at short range to 18% at long range, which is the inverse of the crystal's electronic permittivity, and is half way between at 0.4 Å.", "At each structure's end our DFT code searched for a lower electronic state, with the net spin free. The atoms were held in that search, so it can miss a state that is lower only once they have moved. For the states that count it found none more than 0.03 eV lower.", "Last, this hybrid relaxed the defect straight from each supplied structure. At +3 that gave the state that counts, whose gain on relaxing is from there.", "With r²SCAN, VASP also relaxed the states that are stable or nearly so in a larger supercell, of 128 atoms whose images lie 15.2 Å apart, and corrected them likewise. That changed their energies by −0.06 eV at +3, −0.01 eV at +2, +0.10 eV at 0 and −0.02 eV at −1. One more state was run in that cell, but at a charge of +1, a carrier that was held in the first cell didn't stay localised there by our test, which can be too strict, so its energy is less sure. DD-RSH-CAM wasn't run in that cell, and its energies at those charges are given the same changes. A still larger cell might move a level by up to as much again, either way. Any other charge takes the change of the nearest one that was repeated without a trapped carrier. Where its own hole is spread and not trapped, that state takes the change of the one without it.", "As the Fermi level rises through the gap, the defect's charge goes from +3 to +1, then 0, then −1. (+3/+1) lies 0.41 eV above the valence-band top and 3.68 eV below the conduction-band bottom. It takes more than one electron at once (negative U), and there the charge +2 lies 0.14 eV higher. (+1/0) lies 1.01 eV above the valence-band top and 3.08 eV below the conduction-band bottom. (0/−1) lies 1.31 eV above the valence-band top and 2.78 eV below the conduction-band bottom.", "Counting from the valence-band top, the study from r²SCAN's energies, in HSE06's gap of 3.4 eV, has (+1/0) unsettled at 0.34 eV; (0/−1) at 1.01 eV. That puts (0/−1) 2.36 eV below HSE06's conduction-band bottom. That study's energy at a charge of 0 isn't plain r²SCAN's, whose self-interaction tends to spread a carrier. The trapped hole's energy is taken from its orbital, as calculated in the same structure without that carrier. Not all of that study's levels are settled.", "At a charge of −1, it has 4 Zn at 2.28 Å, where S had 4 Zn at 2.33 Å. At a charge of 0, with one unpaired electron and 50% of the atoms' spin on one P, it has 4 Zn at 2.31 to 2.43 Å, where S had 4 Zn at 2.33 Å. At a charge of +1, it has 1 S at 2.20 Å and 4 Zn at 2.35 to 2.56 Å, where S had 4 Zn at 2.33 Å, and lies 0.6 Å off the site, and one S atom has moved 1.1 Å towards the defect's site. At a charge of +3, it has 2 S at 2.13 to 2.17 Å and 2 Zn at 2.34 to 2.48 Å, where S had 4 Zn at 2.33 Å (of which 2 Zn are now 3.17 to 4.36 Å away), and lies 1.6 Å off the site, and one S atom has moved 0.8 Å towards the defect's site.", "The defect's own relaxation in DD-RSH-CAM gained 0.27 eV at +3, 0.06 eV at +2, 0.03 eV at +1, 0.08 eV at 0 and 0.00 eV at −1. With self-interaction taken out, the study in r²SCAN traps a hole 1.01 eV from the valence-band top, at a charge of 0. Methods can differ by half an eV or more on such a carrier, even on one structure.", "At a charge of 0 the defect can capture an electron from the conduction-band bottom, which frees 2.78 eV. The atoms then move, by 2.5 amu^½ Å in mass-weighted distance, and give 0.55 eV to phonons, so the emission peaks at 2.23 eV. That relaxation includes its change of +0.02 eV from the first supercell to the larger one in r²SCAN, since that cell changed the two charges' energies unequally. Of the first supercell's 0.53 eV, 0.14 eV is the correction for the cell's size, mostly for the ions' polarisation beyond it. The motion and its forces are only those within the cell. By the forces that set off that motion, the phonons' mean energy is 32 meV, and so the Huang–Rhys factor is 17. That makes the band 0.31 eV wide at half its height in the cold, and 0.42 eV at 300 K. The two states' parabolas cross 2.2 eV up, which is the classical barrier to capture without light. Any error in DD-RSH-CAM's gap passes into these energies. Stiff modes rule the phonons' mean energy, so the Huang–Rhys factor is a lower bound. This hybrid's light, as it's calculated here, wasn't checked against measurement."]}, "run_times": ["HSE06 single point, with a search for lower states, in our DFT code, 2 runs (54 atoms): 42 to 116 s each on 8 vCPUs (AMD EPYC, Intel Xeon).", "HSE06 relaxation, with a search for lower states, in our DFT code, 8 runs (54 atoms): 53 to 693 s each on 8 vCPUs (AMD EPYC, Intel Xeon).", "HSE06 band edges of the host in our DFT code (2 atoms): 4 s on 16 vCPUs (AMD EPYC).", "DD-RSH-CAM single point, with a search for lower states, in our DFT code, 2 runs (54 atoms): 118 to 165 s each on 8 vCPUs (AMD EPYC, Intel Xeon).", "DD-RSH-CAM relaxation, with a search for lower states, in our DFT code, 8 runs (54 atoms): 70 to 1,330 s each on 8 vCPUs (AMD EPYC, Intel Xeon).", "DD-RSH-CAM band edges of the host in our DFT code (2 atoms): 7 s on 16 vCPUs (AMD EPYC).", "HSE06 relaxation, with a search for lower states, in our DFT code, 2 runs (54 atoms): 11 to 14 s each on one H100.", "DD-RSH-CAM relaxation, with a search for lower states, in our DFT code, 2 runs (54 atoms): 17 to 20 s each on one H100.", "HSE06 single point of a reference in our DFT code, 2 runs (4 to 32 atoms): 9 to 44 s each on 8 vCPUs (AMD EPYC).", "r²SCAN single point, with a search for lower states, in our DFT code, 4 runs (54 atoms): 29 to 208 s each on 8 vCPUs (Intel Xeon).", "r²SCAN single point of a reference in our DFT code, 2 runs (4 to 32 atoms): 3 to 5 s each on 8 vCPUs (AMD EPYC)."]}